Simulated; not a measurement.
{"material": "amorphous Hf₀.₆P₀.₄O₂.₂ on Si", "family": "amorphous insulators on silicon, germanium and other cubic channels", "design": {"channel": "Si", "host": "Hf", "guest": "P", "share": 0.4, "nitrogen": 0}, "what": "one cell of amorphous Hf₀.₆P₀.₄O₂.₂", "formula": "Hf18O66P12", "method": "Quenched from the melt with the learned potential PET-MAD, which also gave the vibrations, and relaxed with its cell in r²SCAN (our DFT code). The gap with vibrations is from one snapshot, so its difference from the gap at rest is noisy. A gap is at Γ. It passes over one filled level for every 20 anions, and up to as many empty ones that are spread over fewer than ten atoms. The optical permittivity is from r²SCAN in VASP.", "check_against_measurements": {"summary": "This method failed its check, against internal photoemission from one group on 12 channels and photoemission from seven groups on silicon. Between channels, a change in the insulator's conduction edge over the channel's valence edge was 0.68 eV off (root mean square), where 0.5 was allowed and predicting no change gives 0.70. A change of insulator was 0.69 eV off for electrons, against 0.64, and 0.87 for holes, against 0.92. Without silica, both were about twice as far off as predicting no change. Against internal photoemission, the conduction edges of insulators other than silica lay 0.5 eV too low on silicon, on average, and 0.5 eV too high on germanium. Barriers for holes were 0.7 eV too high on average, and Al₂O₃'s and HfO₂'s on silicon 0.9 to 2.3 eV too high. Nine of the alloy channels weren't compared, SiGe among them. The channel's gap, which the barrier for electrons subtracts, is unchecked, as are the density, the permittivity and the bonds.", "properties": {}}, "caveats": ["By our own rule, a cell is partly crystallised if its cations' strongest Bragg peak is over half a perfect crystal's. Glassy ones have 0.15 to 0.4 of it, and some lie between.", "The hybrid's gaps of these glasses can miss those of real films by about 2 eV either way. Silica's is 9.9 eV against a measured 8.9 (Afanas'ev and Stesmans, 2000)."], "quench_ps": 14.1, "partly_crystallised": false, "density_g_cm3": 4.957, "optical_permittivity_zz": 2.768, "gap_ev": {"r2scan": 5.248, "hse06": 6.397, "dielectric_dependent_pbe0": 8.279, "dielectric_dependent_pbe0_with_vibrations": 7.85}, "cations": {"Hf": {"anions_around": 5.667, "median_bond_angstrom": 2.066}, "P": {"anions_around": 4.0, "median_bond_angstrom": 1.537}}, "largest_force_left_ev_angstrom": 0.02, "structure_from_learned_potential": {"lattice_angstrom": [[11.557, 0.0, 0.0], [0.0, 11.557, 0.0], [0.0, 0.0, 11.557]], "sites_fractional": [["O", 0.2481, 0.3938, 0.5059], ["Hf", 0.8508, 0.2409, 0.1084], ["O", 0.0663, 0.4563, 0.3603], ["O", 0.7186, 0.1426, 0.1312], ["Hf", 0.5875, 0.0436, 0.1799], ["O", 0.2063, 0.8223, 0.6446], ["O", 0.3688, 0.5516, 0.1336], ["P", 0.5246, 0.2937, 0.2711], ["O", 0.7523, 0.3933, 0.0584], ["O", 0.5845, 0.5249, 0.0214], ["O", 0.4273, 0.2853, 0.3622], ["O", 0.2856, 0.5825, 0.33], ["O", 0.8412, 0.0439, 0.3955], ["O", 0.7423, 0.5224, 0.8794], ["Hf", 0.411, 0.3222, 0.5311], ["Hf", 0.2099, 0.6226, 0.1653], ["O", 0.1202, 0.9047, 0.2821], ["O", 0.4823, 0.1246, 0.8471], ["P", 0.694, 0.9085, 0.9908], ["O", 0.3423, 0.2316, 0.6969], ["O", 0.0189, 0.3104, 0.546], ["O", 0.075, 0.1074, 0.4204], ["P", 0.4233, 0.7941, 0.1516], ["Hf", 0.4581, 0.3058, 0.827], ["Hf", 0.0819, 0.9329, 0.732], ["O", 0.489, 0.7208, 0.2452], ["O", 0.8808, 0.3867, 0.6893], ["O", 0.3735, 0.4173, 0.9134], ["O", 0.7041, 0.9062, 0.1203], ["O", 0.8273, 0.6893, 0.7355], ["O", 0.7849, 0.973, 0.9248], ["O", 0.6117, 0.3492, 0.8958], ["P", 0.7081, 0.6366, 0.5009], ["Hf", 0.858, 0.1127, 0.8361], ["O", 0.0497, 0.5869, 0.8211], ["P", 0.6756, 0.4426, 0.9673], ["O", 0.4718, 0.4056, 0.6831], ["O", 0.7408, 0.7647, 0.4885], ["P", 0.4772, 0.9909, 0.8781], ["O", 0.1916, 0.0668, 0.6808], ["O", 0.1235, 0.7308, 0.427], ["O", 0.095, 0.7969, 0.8527], ["O", 0.8124, 0.5638, 0.5323], ["O", 0.4997, 0.2038, 0.1779], ["P", 0.2889, 0.7285, 0.6715], ["O", 0.4032, 0.0324, 0.6338], ["O", 0.1224, 0.469, 0.1495], ["O", 0.6308, 0.6359, 0.6194], ["P", 0.0656, 0.7916, 0.3259], ["Hf", 0.1683, 0.5551, 0.4659], ["P", 0.1365, 0.6736, 0.8668], ["O", 0.293, 0.7779, 0.1702], ["O", 0.4172, 0.7523, 0.6692], ["O", 0.4532, 0.7436, 0.0307], ["O", 0.0012, 0.0189, 0.8438], ["Hf", 0.4608, 0.5611, 0.3058], ["P", 0.9059, 0.2814, 0.6105], ["O", 0.6789, 0.7882, 0.9362], ["Hf", 0.6939, 0.1486, 0.4413], ["O", 0.0512, 0.5759, 0.5847], ["Hf", 0.8366, 0.9057, 0.5041], ["Hf", 0.1428, 0.2591, 0.4405], ["O", 0.0602, 0.7032, 0.2265], ["O", 0.9431, 0.842, 0.3637], ["P", 0.3037, 0.1157, 0.6349], ["Hf", 0.4686, 0.5756, 0.6368], ["O", 0.3618, 0.9495, 0.9076], ["Hf", 0.6801, 0.6698, 0.8117], ["Hf", 0.5849, 0.0677, 0.6731], ["Hf", 0.9916, 0.0271, 0.3023], ["O", 0.4563, 0.4923, 0.4799], ["O", 0.5567, 0.2003, 0.554], ["O", 0.8886, 0.2306, 0.9465], ["O", 0.5258, 0.4193, 0.229], ["Hf", 0.9233, 0.5559, 0.6844], ["O", 0.9429, 0.361, 0.2087], ["O", 0.6429, 0.2749, 0.3306], ["P", 0.0655, 0.3931, 0.2402], ["O", 0.8091, 0.2602, 0.5239], ["O", 0.259, 0.6694, 0.7942], ["O", 0.9561, 0.9092, 0.6208], ["O", 0.6066, 0.0396, 0.3431], ["Hf", 0.4278, 0.5743, 0.9731], ["O", 0.1879, 0.6407, 0.9844], ["O", 0.9285, 0.1751, 0.6845], ["O", 0.5482, 0.9308, 0.7818], ["O", 0.5723, 0.9817, 0.9824], ["O", 0.6317, 0.5999, 0.4021], ["O", 0.1414, 0.2858, 0.2675], ["O", 0.9605, 0.1218, 0.1713], ["O", 0.2883, 0.6174, 0.5923], ["O", 0.702, 0.1409, 0.7643], ["O", 0.7009, 0.0039, 0.5641], ["O", 0.4568, 0.9196, 0.1675], ["O", 0.5137, 0.603, 0.8104], ["O", 0.2868, 0.1701, 0.5109]]}, "structure_after_r2scan": {"lattice_angstrom": [[11.478, 0.136, -0.396], [0.136, 11.515, -0.106], [-0.396, -0.106, 11.777]], "sites_fractional": [["O", 0.2486, 0.3982, 0.5078], ["Hf", 0.8408, 0.2391, 0.1103], ["O", 0.0661, 0.4529, 0.3619], ["O", 0.7054, 0.1467, 0.1276], ["Hf", 0.5836, 0.0425, 0.1746], ["O", 0.2099, 0.8225, 0.6553], ["O", 0.3645, 0.5538, 0.1254], ["P", 0.5138, 0.2899, 0.2738], ["O", 0.7441, 0.395, 0.0774], ["O", 0.5746, 0.5262, 0.0283], ["O", 0.4197, 0.2847, 0.3606], ["O", 0.2839, 0.5814, 0.3235], ["O", 0.8405, 0.0393, 0.4015], ["O", 0.7437, 0.5256, 0.9076], ["Hf", 0.4128, 0.3208, 0.5275], ["Hf", 0.207, 0.6219, 0.16], ["O", 0.1191, 0.9076, 0.2887], ["O", 0.4832, 0.1275, 0.8456], ["P", 0.6968, 0.911, 0.99], ["O", 0.3439, 0.2349, 0.6898], ["O", 0.0213, 0.3103, 0.5587], ["O", 0.0663, 0.1183, 0.4209], ["P", 0.4161, 0.7951, 0.1486], ["Hf", 0.461, 0.308, 0.8227], ["Hf", 0.0914, 0.9411, 0.7358], ["O", 0.4833, 0.7213, 0.2433], ["O", 0.8835, 0.3908, 0.6908], ["O", 0.3718, 0.421, 0.8999], ["O", 0.7095, 0.9083, 0.1179], ["O", 0.8322, 0.67, 0.7417], ["O", 0.7827, 0.9799, 0.9298], ["O", 0.6137, 0.3529, 0.9017], ["P", 0.703, 0.6348, 0.5025], ["Hf", 0.8596, 0.1117, 0.8395], ["O", 0.0704, 0.5859, 0.798], ["P", 0.6707, 0.4469, 0.9813], ["O", 0.4817, 0.4008, 0.6801], ["O", 0.7421, 0.7603, 0.4935], ["P", 0.478, 0.9933, 0.8655], ["O", 0.1915, 0.0732, 0.6727], ["O", 0.1465, 0.7406, 0.4313], ["O", 0.1001, 0.7977, 0.8481], ["O", 0.8073, 0.5549, 0.5281], ["O", 0.4866, 0.1992, 0.1809], ["P", 0.2974, 0.7293, 0.6814], ["O", 0.4017, 0.0328, 0.627], ["O", 0.1147, 0.4706, 0.1545], ["O", 0.6309, 0.635, 0.6159], ["P", 0.0742, 0.7938, 0.3324], ["Hf", 0.1737, 0.5612, 0.4635], ["P", 0.1466, 0.6749, 0.8595], ["O", 0.285, 0.7804, 0.1626], ["O", 0.4248, 0.7514, 0.6749], ["O", 0.4442, 0.7456, 0.0299], ["O", 0.0072, 0.018, 0.8475], ["Hf", 0.4591, 0.5621, 0.3053], ["P", 0.9101, 0.2807, 0.618], ["O", 0.6871, 0.7895, 0.9343], ["Hf", 0.6933, 0.1441, 0.4432], ["O", 0.0469, 0.5843, 0.5621], ["Hf", 0.8409, 0.9002, 0.5025], ["Hf", 0.1342, 0.2696, 0.4408], ["O", 0.0645, 0.7021, 0.2361], ["O", 0.9503, 0.8376, 0.3713], ["P", 0.3018, 0.1193, 0.628], ["Hf", 0.4738, 0.5707, 0.6384], ["O", 0.3609, 0.9505, 0.8796], ["Hf", 0.6884, 0.6624, 0.8185], ["Hf", 0.5875, 0.0611, 0.6634], ["Hf", 0.9849, 0.0261, 0.3085], ["O", 0.4556, 0.4919, 0.4809], ["O", 0.5555, 0.1935, 0.548], ["O", 0.8805, 0.2287, 0.9539], ["O", 0.5134, 0.4148, 0.2314], ["Hf", 0.9329, 0.5538, 0.669], ["O", 0.9396, 0.3611, 0.207], ["O", 0.6352, 0.2709, 0.3363], ["P", 0.0637, 0.3927, 0.24], ["O", 0.8111, 0.2553, 0.5289], ["O", 0.2764, 0.6754, 0.8052], ["O", 0.9611, 0.9098, 0.6242], ["O", 0.6131, 0.0349, 0.3347], ["Hf", 0.4174, 0.5787, 0.9682], ["O", 0.1901, 0.6362, 0.9785], ["O", 0.9328, 0.1793, 0.6975], ["O", 0.5538, 0.934, 0.7766], ["O", 0.568, 0.9766, 0.978], ["O", 0.6224, 0.6022, 0.4011], ["O", 0.142, 0.2849, 0.2683], ["O", 0.9494, 0.1175, 0.1792], ["O", 0.2881, 0.615, 0.6051], ["O", 0.702, 0.14, 0.7584], ["O", 0.704, 0.998, 0.5615], ["O", 0.4512, 0.9206, 0.163], ["O", 0.5237, 0.5975, 0.811], ["O", 0.2808, 0.1727, 0.5058]]}, "run_times": ["r²SCAN and HSE06 on the channel's crystal in our DFT code (8 atoms): 26 s on 16 vCPUs (Intel Xeon).", "melt, quench and vibrations of the glass with PET-MAD, 6 runs (96 atoms): 1,953 to 2,842 s each on 4 vCPUs (AMD EPYC).", "r²SCAN relaxation of the glass in our DFT code, 6 runs (96 atoms): 174 to 412 s each on 16 vCPUs (AMD EPYC, Intel Xeon).", "levels of the glass in our DFT code, once with HSE06 and twice with dielectric-dependent PBE0, 6 runs (96 atoms): 383 to 641 s each on 16 vCPUs (AMD EPYC, Intel Xeon).", "melt and quench of the insulator on the channel with PET-MAD, 10 runs (216 atoms): 699 to 1,502 s each on 16 vCPUs (AMD EPYC, Intel Xeon).", "r²SCAN relaxation of the stack in our DFT code, 10 runs (216 atoms): 139 to 702 s each on 16 vCPUs (AMD EPYC, Intel Xeon)."]}